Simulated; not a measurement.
{"formula": "TiVN2", "space_group": "P4/mmm", "property": "dilute substitutional solute", "of": {"solute": "Te"}, "method": {"name": "r²SCAN supercell, relaxed in a fixed cell and corrected for its strain", "program": "dft", "known_error": "In pure non-magnetic metals, plain r²SCAN missed 22 measured heats of solution by 0.13 eV on average and up to 0.5, 32 changes of volume by 0.6 Å³ and up to 3.8, with transition metals' the worst, and 18 bindings with a vacancy by 0.07 eV and up to 0.2, and all three heats at saturation were 0.3 to 0.7 eV too high; no compound was checked; no magnet was checked in this functional."}, "notes": ["One atom of Te took the place of one of V or Ti or N in an antiferromagnetic supercell of 96 atoms that repeats every 10.3 Å, and the atoms were relaxed in the fixed cell. Each of four unlike sites was calculated.", "No site between the atoms was calculated. Each relaxation kept its starting symmetry, so a lower form with less would have been missed. Zero-point motion and the entropy of vibrations are left out.", "An element's sites are numbered in the order in which the structure lists them.", "The remaining notes are on the crystal's structure and ground state.", "r²SCAN can give a metal moments that are too large, or that the real one lacks, and can choose the wrong order."], "caution": "The crystal's structure or ground state is in some doubt; see the notes after the results.", "values": {"replaces": "V", "heat_of_solution_from_its_element_eV": 6.85, "chemical_potential_of_the_replaced_atom_for_that_heat_from_its_element_eV": -1.68, "heat_of_solution_at_saturation_eV": 6.85, "change_of_volume_Å3_per_solute_atom": 11.4}, "structure": {"cell": {"a": 2.975, "c": 4.195}, "sites": [["Ti", "1a", 0, 0, 0], ["V", "1d", 0.5, 0.5, 0.5], ["N", "1b", 0, 0, 0.5], ["N", "1c", 0.5, 0.5, 0]], "relaxed_in": "r²SCAN", "starting_structure": "an ordered model of a disordered alloy, made by putting other elements into a structure from the Materials Project or the Crystallography Open Database and relaxing it with the learned potential PET-OMat"}, "ground_state": {"method": "r²SCAN", "program": "dft", "energy_above_hull_meV_per_atom": 25, "magnetic_order": "antiferromagnetic"}, "notes_on_the_results": {"notes": ["Its heat of solution on V is 6.85 eV, counted from trigonal Te (space group P3_121). That is for the growth of the host that favours the solute most, with a chemical potential, counted from the element at 0 K, of −1.68 eV for V, in equilibrium with N₂ gas at 1000 K and 1 bar and solid TiN from the Materials Project. It would be 6.96 eV on Ti, 7.01 eV on N1 and 8.13 eV on N2, in the growth that favours each. So those differences aren't site preferences. In a growth in which the host is poorest in V, the Te prefers the site of V to that of Ti by 0.11 eV. In a growth in which the host is poorest in Ti, the Te prefers the site of V to that of Ti by 0.11 eV. In a growth in which the host is poorest in N, the Te prefers the site of N1 to that of V by 0.95 eV. None of the compounds of Te that were calculated would form first in that growth, so the heat at saturation is the same. The higher that is, the less dissolves. The host lies 25 meV per atom above its competing phases, which set the chemical potentials. Its own atoms' are on average that much higher, and one element's may be several times that, which would shift the heats.", "Relaxing moves the nearest atoms: 6 N by 0.03 Å outwards on average. By the cell's stress and the host's bulk modulus, each atom of Te would swell the crystal by 11.4 Å³, or 123% of a mean atom's volume. For the fixed cell's strain, 0.08 eV has been taken off its energy there. For so large a misfit, larger cells changed the heats by up to 0.2 eV in our tests. The Te itself has next to no moment. The cell has a net moment of 2.04 μB.", "The remaining notes are on the crystal's structure and ground state.", "In its magnetic order, a distortion strains the crystal by up to 0.3%, which is averaged out in the structure that is given."]}, "run_times": {"this_property": ["Choice of a supercell: 3 s on 16 vCPUs (AMD EPYC).", "r²SCAN single point, 7 runs (spin-polarised): from 13 s (8 atoms, 2,304 k-points) to 8.8 min (96 atoms, 192 k-points) on 16 vCPUs (AMD EPYC), summing to 29 min.", "r²SCAN relaxation in a fixed cell, 8 runs (96 atoms, 3×3×3 k-mesh, spin-polarised): from 2.1 min (7 steps) to 5.2 min (8 steps) on 16 vCPUs (AMD EPYC), summing to 27 min.", "Together these used 15 vCPU-hours.", "Its runs, timed or not, include those on the perfect crystal, but not any shared ones behind its elements' energies and its competing phases."]}}